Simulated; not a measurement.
{"formula": "AgZnInSe3", "space_group": "Cm", "property": "surface energy and band edges", "of": {"face": "(2 0 -1)", "terminations": ["half a plane of Zn, with Se at 1.24 Å beneath it as cut", "half a plane of Zn, with Se at 0.44 Å beneath it as cut"]}, "method": {"name": "r²SCAN+rVV10 on a slab", "program": "dft"}, "notes": ["The cut leaves half of one plane on each side, and a face that ends in a whole plane can have very different values.", "The cut breaks 7.0 Zn–Se (2.40 to 2.48 Å) and 3.5 Ag–Se (2.65 Å) bonds per nm², for the two new faces together.", "The slab's two sides differ, so its energy and stress are their means, and any pair of numbers is in the order of the terminations.", "The slab is bare and stoichiometric. A learned potential (PET-OMat) chose its cut.", "The remaining notes are on the crystal's structure and ground state.", "r²SCAN+rVV10 puts Cu's and Ag's filled d levels too high, so such a compound's gap is typically 0.6 to 1.1 eV too narrow, and can close."], "caution": "Some of these results are doubtful; see the notes after them.", "structure": {"cell": {"a": 13.861, "b": 4.132, "c": 5.985, "beta": 115.6}, "sites": [["Ag", "2a", 0, 0, 0], ["Zn", "2a", 0.3405, 0, 0.3465], ["In", "2a", 0.6696, 0, 0.6629], ["Se", "2a", 0.1792, 0, 0.9424], ["Se", "2a", 0.496, 0, 0.2661], ["Se", "2a", 0.8344, 0, 0.5642]], "relaxed_in": "r²SCAN+rVV10", "starting_structure": "a calculated one, made by putting other elements into a structure from the Materials Project or the Crystallography Open Database and relaxing it with the learned potential PET-OMat", "slab": {"atoms": 48, "thickness_A": 21.6, "surface_cell": {"a": 7.23, "b": 8.26, "gamma": 106.6}}}, "values": {"mean_surface_energy_J_per_m2": null, "ionisation_energy_eV": null, "electron_affinity_eV": null}, "ground_state": {"method": "r²SCAN+rVV10", "program": "dft", "energy_above_hull_meV_per_atom": 18, "magnetic_order": "none"}, "notes_on_the_results": {"notes": ["As cut, the slab seems to have an electric field inside, from a polar cut or from charge that passes between its sides, and it wasn't relaxed. Another termination of this face needn't have one. Such a field tilts a slab's levels, and makes its energy depend on its thickness. So its figures are unreliable, and none is given as a value."], "on_the_method": {"known_error": "None applies, since it gives no value."}}, "run_times": {"this_property": ["The learned potential PET-OMat, first guess at the structure, which DFT may not use (6 atoms): 10 s on 4 vCPUs (Intel Xeon).", "The learned potential PET-OMat, screening and relaxations of candidate slabs, 5 runs (at most 128 atoms): from 32 s (1 face) to 3.4 min (15 faces) on 16 vCPUs (AMD EPYC), summing to 6.5 min.", "r²SCAN+rVV10 relaxation in a fixed cell (30 atoms, 8 k-points, cell with vacuum, 6 steps): 5 s on one H100 GPU.", "r²SCAN+rVV10 relaxation in a fixed cell (48 atoms, 8 k-points, cell with vacuum, 6 steps): 88 s on 16 vCPUs (AMD EPYC).", "r²SCAN+rVV10 single point, 5 runs: from 25 s (6 atoms, 204 k-points) to 78 s (30 atoms, 15 k-points, cell with vacuum) on 4 vCPUs, summing to 3.2 min.", "r²SCAN+rVV10 single point, 17 runs: from 16 s (30 atoms, 6 k-points, cell with vacuum) to 5.5 min (48 atoms, 56 k-points, cell with vacuum) on 16 vCPUs (AMD EPYC), summing to 28 min.", "r²SCAN+rVV10 single point with band energies (48 atoms, 15 k-points, bands at 22 k-points, cell with vacuum): 2.4 min on 16 vCPUs (AMD EPYC).", "r²SCAN+rVV10 single point with band energies, 2 runs (6 atoms, 135 k-points, bands at 1 k-point): 11 to 14 s each on 4 vCPUs (AMD EPYC).", "HSE06 single point with band energies (6 atoms, 135 k-points, bands at 1 k-point): 40 s on 16 vCPUs (AMD EPYC).", "HSE06 single point, 2 runs: 59 s (6 atoms, 135 k-points) and 13 min (30 atoms, 6 k-points, cell with vacuum) on 16 vCPUs (AMD EPYC).", "Together these used 14 vCPU-hours and 5 s of an H100.", "These runs were for 6 cuts of its faces together."]}}